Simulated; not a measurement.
{"formula": "K2Cu3P4O12F4", "space_group": "P2_1/c", "property": "lattice thermal conductivity", "of": {"temperature_K": 600}, "method": {"name": "the phonons' Boltzmann equation with three-phonon, four-phonon and isotope scattering but none by spins, and wave-like tunnelling between branches, on forces from r²SCAN", "program": "The DFT code, phono3py 4.13 and FourPhonon 1.3, with our own scripts for the force constants", "known_error": "In our tests near 300 K, some in PBEsol, crystals that were too anharmonic for this method or had imaginary modes came out at 0.3 to 4 times the measured value."}, "notes": ["The forces are those of the ferrimagnetic state that was calculated, at 0 K. Heat that the spins carry is left out, and so is their scattering of phonons. That scattering would lower the lattice's part, above all where the spins are disordered. In our test at 300 K, MnF₂, MnO and MnTe, and NiO and Fe₂O₃ with a U, came out at 0.7 to 1.4 times their measured conductivities, but Cr₂O₃ at 3.4 times.", "An element's sites are numbered in the order in which the structure lists them.", "Wavevectors q are in the reciprocal axes of the conventional cell.", "The remaining notes are on the crystal's structure and ground state.", "r²SCAN can choose the wrong magnetic order, or give one to a crystal that really has none."], "caution": "Some of these results are doubtful; see the notes after them.", "structure": {"cell": {"a": 11.32, "b": 5.126, "c": 13.813, "beta": 127.09}, "sites": [["K", "4e", 0.3087, 0.0245, 0.971], ["Cu", "2a", 0, 0, 0], ["Cu", "4e", 0.2841, 0.5131, 0.1753], ["P", "4e", 0.0246, 0.504, 0.889], ["P", "4e", 0.4316, 0.013, 0.3143], ["O", "4e", 0.0707, 0.7162, 0.4312], ["O", "4e", 0.1013, 0.1881, 0.4963], ["O", "4e", 0.1382, 0.5489, 0.2049], ["O", "4e", 0.3192, 0.5963, 0.6885], ["O", "4e", 0.408, 0.204, 0.8288], ["O", "4e", 0.4073, 0.0563, 0.6267], ["F", "4e", 0.097, 0.0563, 0.3242], ["F", "4e", 0.405, 0.6424, 0.8993]], "relaxed_in": "r²SCAN", "starting_structure": "a measured one from the Crystallography Open Database"}, "values": {"conductivity_W_per_m_K": null}, "ground_state": {"method": "r²SCAN", "program": "dft", "energy_above_hull_meV_per_atom": 0, "magnetic_order": "ferrimagnetic", "kind_of_order_is_decided_in_this_method": false}, "notes_on_the_results": {"notes": ["The conductivity isn't settled, since at 600 K the calculated widths of its phonons are on average 12.3% of their frequencies, and we trust this perturbation theory only up to 8%. Without four-phonon scattering, whose calculated rates are unsure once they are so high, the mean width would be 6.3%. The fitted force constants give no imaginary phonon.", "The solution itself came to 0.80 W/(m K), as a mean over directions. That and the figures below may be far off, and count as no values. In our tests, crystals that were too anharmonic mostly came out at 0.4 to 0.9 times their measured conductivities, but CuI at 4 times. The force constants were fitted to the forces in 70 randomly displaced supercells, with Born charges found by perturbation theory with PBEsol+U, on the crystal as relaxed in that, with a U of 7 eV on Cu.", "By direction, the solution came to 0.83 W/(m K) along a, 0.90 along b and 0.60 along c, and its principal values are 0.60, 0.90 and 0.90. The lowest lies 9° from c.", "The heat capacity is 2.86 MJ/(m³ K). In displacements as large as classical thermal motion's, the cubic forces are 21% of the harmonic ones. The strongest bonds set that figure, which says little of a loosely held atom. Over all the modes, most of which carry little heat, the phonons' widths are on average 12.3% of their frequencies, and would be 6.3% without four-phonon scattering. Four-phonon collisions make 31% of the scattering of those that carry the heat.", "Half of the heat is carried by phonons below 36 cm⁻¹, and nine tenths below 320, in a spectrum that reaches 1196 and whose widest gap runs from 607 to 772. Half is carried by free paths of over 3.8 nm, in modes that hold 0.39% of the heat capacity. Half is carried by phonons that are faster than 2.1 km/s, and half by those that live longer than 1.4 ps. These medians follow whichever modes still carry the heat, so more scattering can raise them.", "By frequency, in steps of 100 cm⁻¹ from zero, the shares of the heat are 74, 10, 6, 2, 1, 2, 0 and 1%, with 5% above 800. By branch, counted from the lowest at each wavevector, the first 6 carry 28, 23, 10, 3, 2 and 2%, and the other 144 together 32%.", "These are the 8 modes with the largest shares of the heat on this mesh of 81 wavevectors, each with its number of equivalent wavevectors, its frequency, speed and lifetime, and their joint share: branch 1 at q = (0, 0, 1/3), ×2, 24 cm⁻¹, 2.7 km/s, 5.5 ps, 6.7%; branch 2 at q = (0, 0, 1/3), ×2, 25 cm⁻¹, 2.4 km/s, 5.9 ps, 5.4%; branch 2 at q = (0, 1/9, 0), ×2, 20 cm⁻¹, 2.8 km/s, 5.8 ps, 4.5%; branch 1 at q = (1/3, 0, −1/3), ×2, 24 cm⁻¹, 2.7 km/s, 3.5 ps, 4.3%; branch 1 at q = (0, 1/9, 0), ×2, 18 cm⁻¹, 2.4 km/s, 6.5 ps, 3.8%; branch 2 at q = (0, 1/9, 1/3), ×4, 30 cm⁻¹, 2.4 km/s, 2.4 ps, 3.5%; branch 3 at q = (0, 0, 1/3), ×2, 40 cm⁻¹, 3.5 km/s, 1.4 ps, 3.0%; branch 3 at q = (1/3, 0, −1/3), ×2, 37 cm⁻¹, 3.5 km/s, 1.4 ps, 2.9%. The modes nearest Γ also stand for the longer waves that the mesh misses, so their shares, and those of the lowest frequencies, depend on the mesh. The four-phonon rates are sampled at random, so the lifetime and share of a mode that is scattered mostly that way can be far off.", "It would be 17% higher without four-phonon scattering, the same with one isotope of each element, and the same by relaxation times. Tunnelling between modes gives 74% of it, or 0.59 W/(m K), which is left out of the shares of the heat above. Our own correction for the longest sound waves, which phono3py's mesh samples poorly, gives 6% of the conductivity. In grains of 100 nm, whose walls scatter every phonon, it is 0.79 W/(m K), or 99% as much. That includes 0.59 W/(m K) of tunnelling, which was calculated again with the walls' scattering added to the modes' widths. Of the heat in those grains, tunnelling aside, half is carried below 38 cm⁻¹ and nine tenths below 385, and the lowest three branches carry 59%. With tunnelling, the conductivity within such a grain is 0.82 W/(m K) along a, 0.89 along b and 0.59 along c. Tunnelling isn't calculated again for the mean values without four-phonon scattering and with one isotope of each element, but is held at 0.59 W/(m K).", "By the fitted force constants, the lowest optical mode at Γ is 55 cm⁻¹, with 36% of its kinetic energy on Cu (21% on Cu2 and 15% on Cu1), 28% on O, 18% on F (12% on F2) and 14% on P (11% on P1); and the lowest mode of the waves that double the cell, at q = (0, 0, 1/2), is 34 cm⁻¹, with 30% of its kinetic energy on Cu (20% on Cu2 and 10% on Cu1), 29% on O, 18% on P and 13% on F. Under 40 cm⁻¹ the fit can be off by tens of cm⁻¹, and can hide a weak instability. A mode can be low because its atoms are heavy, so these shares needn't show which atom is held most loosely.", "At 600 K its phonons are strongly damped. Heat then also shifts their frequencies, which is left out, and can change the value by a third or more.", "A separate calculation of its harmonic spectrum, by frozen waves, found no imaginary mode at its own wavevectors.", "The remaining notes are on the crystal's structure and ground state.", "The magnetic order is undecided, since the lowest states are too close to rank with confidence.", "The gap depends on the order: in r²SCAN and on the same k-points, another state, with opposed spins and no net moment, has a gap that is 0.23 eV wider.", "Without a U, the gap in r²SCAN of a compound with moments on an open d shell can be several times too narrow."]}, "run_times": {"this_property": ["Drawing of randomly displaced supercells: 9 s on 4 vCPUs (Intel Xeon).", "r²SCAN single point, 74 runs (spin-polarised): from 63 s (200 atoms, 4 k-points) to 6.0 min (250 atoms, 2×2×2 k-mesh) on 16 vCPUs, summing to 3.3 h.", "PBEsol+U single point, 3 runs (50 atoms, spin-polarised): from 16 s (16 k-points) to 50 s (70 k-points) on 16 vCPUs (Intel Xeon), summing to 82 s.", "PBEsol+U search for the lowest filling of the orbitals (50 atoms, 9 k-points, spin-polarised, light settings): 2.3 min on 4 vCPUs (Intel Xeon).", "PBEsol+U relaxation (50 atoms, 16 k-points, spin-polarised, 7 steps): 74 s on 16 vCPUs (Intel Xeon).", "PBEsol+U single point with band energies, 3 runs (50 atoms, 70 k-points, spin-polarised): from 76 s (bands at 15 k-points) to 1.8 min (bands at 47 k-points) on 16 vCPUs (Intel Xeon), summing to 4.5 min.", "PBEsol+U DFPT permittivity and Born charges with their ground state (50 atoms, 24 k-points, further k-points of its own for the field's response, spin-polarised): 2.3 min on 16 vCPUs (AMD EPYC).", "phono3py and FourPhonon, phonon Boltzmann transport with three-phonon scattering and randomly sampled four-phonon processes, after a fit of force constants to given forces (50 atoms, 81 three-phonon q-points): 30 min on 16 vCPUs (AMD EPYC).", "Together these used 63 vCPU-hours."]}}